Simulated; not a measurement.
{"formula": "InVO4", "space_group": "Cmcm", "property": "core-level binding energy in X-ray photoemission", "of": {"line": "O 1s"}, "method": {"name": "HSE06 without the valence electrons' spin–orbit coupling, with a core electron taken out of one atom in a supercell of 48 atoms, and the valence electrons relaxed (ΔSCF)", "program": "dft", "known_error": "In our tests without moments, this calculation in HSE06 missed 25 measured lines of B to Ti by 0.45 eV on average, mostly on the low side."}, "notes": ["The hole leaves the supercell charged. The DFT code adds 0.62 eV for its periodic images, with the electrons' permittivity of 3.8 to 4.0 that it gives in r²SCAN.", "Counted from the valence band's top, an energy tells as much of that top as of the atom's charge, and a spectrum that is counted from the Fermi level would lie higher.", "The sites of O are numbered as the structure lists them, and a value without a site is the mean over its atoms.", "The energies are the calculation's own, with no measured line to set their scale. In the supercell, the DFT code's search for a lower state of the electrons was off. Satellites, vibrations and surfaces are left out.", "The remaining notes are on the crystal's structure and ground state.", "In our tests on thirteen oxides of pentavalent V, the gap in r²SCAN was from 13% narrower than the measured one to 30% wider, and more often wider."], "structure": {"cell": {"a": 5.745, "b": 8.523, "c": 6.645}, "sites": [["In", "4a", 0, 0, 0], ["V", "4c", 0, 0.3599, 0.25], ["O", "8f", 0, 0.248, 0.0458], ["O", "8g", 0.2431, 0.9752, 0.25]], "relaxed_in": "r²SCAN", "starting_structure": "a measured one from the Crystallography Open Database"}, "values": {"binding_energy_from_the_valence_band_top_eV": 526.54, "binding_energy_from_the_valence_band_top_by_site_eV": {"O1": 526.5, "O2": 526.58}, "counted_from": "the valence band's top"}, "ground_state": {"method": "r²SCAN", "program": "dft", "energy_above_hull_meV_per_atom": 0, "magnetic_order": "none"}, "notes_on_the_results": {"notes": ["The same calculation in plain r²SCAN gives a mean of 527.92 eV. Part of that difference is the core's own, and alike in all of the element's crystals."]}, "run_times": {"this_property": ["HSE06 single point (12 atoms, 36 k-points): 12 s on 16 vCPUs (AMD EPYC).", "r²SCAN DFPT permittivity and Born charges with their ground state (12 atoms, 60 k-points, further k-points of its own for the field's response): 8 s on 16 vCPUs (AMD EPYC).", "pydefect, image-charge correction: 2 s on 4 vCPUs (Intel Xeon).", "HSE06 ΔSCF core-level binding energy from a ground state and a spin-polarised core-hole run, 2 runs (48 atoms, 9 k-points): 11 to 13 min each on 16 vCPUs (AMD EPYC).", "r²SCAN single point (12 atoms, 36 k-points): 5 s on 4 vCPUs (AMD EPYC).", "r²SCAN ΔSCF core-level binding energy from a ground state and a spin-polarised core-hole run, 2 runs (48 atoms, 9 k-points): 42 to 50 s each on 16 vCPUs (AMD EPYC).", "Together these used 6.8 vCPU-hours."]}}